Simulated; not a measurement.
{"material": "amorphous P₀.₈La₀.₂O₂.₃ on 4H-SiC", "family": "amorphous insulators on GaN and silicon carbide", "design": {"channel": "4H-SiC", "host": "P", "guest": "La", "share": 0.2, "nitrogen": 0}, "what": "one cell of amorphous P₀.₈La₀.₂O₂.₃", "formula": "La6O69P24", "method": "Quenched from the melt with the learned potential PET-MAD, which also gave the vibrations, and relaxed with its cell in r²SCAN (our DFT code). The gap with vibrations is from one snapshot, so its difference from the gap at rest is noisy. A gap is at Γ. It passes over one filled level for every 20 anions, and up to as many empty ones that are spread over fewer than ten atoms. The optical permittivity is from r²SCAN in VASP.", "check_against_measurements": {"summary": "Barriers for holes were compared with 18 photoemission values from three groups, mostly of simple oxides on GaN. A change of insulator within one group's values was 0.63 eV off, against 1.03 eV for predicting no change, but among the metal oxides alone it was hardly better than predicting no change. Barriers for electrons failed the same check (1.6 eV off, no better than no change), and oxynitrides, the interface's own dipole and the other properties are unchecked.", "properties": {"barrier for holes": {"bar": "missed, with an error in a change of 0.63 eV, where 0.5 was allowed and predicting no change gives 1.03", "least_change_taken_as_resolved": "0.65 eV"}}, "failed": {"barrier for electrons": "an error in a change of 1.63 eV, against a bar of 0.50 and 1.60 for predicting no change"}}, "known_limit": "Against 12 measured cases on GaN and SiC, ten of this method's conduction edges were within about 0.8 eV, as often high as low. MgO's was about 3 eV too low, and that of an oxide of Al and Ti 1.5 eV too high. So a change in the barrier for electrons between insulators was no better than predicting none.", "caveats": ["By our own rule, a cell is partly crystallised if its cations' strongest Bragg peak is over half a perfect crystal's. Glassy ones have 0.15 to 0.4 of it, and some lie between.", "The hybrid's gaps of these glasses can miss those of real films by about 2 eV either way. Silica's is 9.9 eV against a measured 8.9 (Afanas'ev and Stesmans, 2000), and MgO's barriers on GaN are 2.3 eV for holes and 0.1 for electrons, against a measured 1.2 and 2.8 (Supardan and colleagues, 2019)."], "quench_ps": 14.7, "partly_crystallised": false, "density_g_cm3": 2.79, "optical_permittivity_zz": 2.32, "gap_ev": {"r2scan": 5.209, "hse06": 6.663, "dielectric_dependent_pbe0": 9.255, "dielectric_dependent_pbe0_with_vibrations": 9.003}, "cations": {"La": {"anions_around": 7.167, "median_bond_angstrom": 2.458}, "P": {"anions_around": 4.0, "median_bond_angstrom": 1.551}}, "largest_force_left_ev_angstrom": 0.059, "structure_from_learned_potential": {"lattice_angstrom": [[11.663, 0.0, 0.0], [0.0, 11.663, 0.0], [0.0, 0.0, 11.663]], "sites_fractional": [["O", 0.4273, 0.8042, 0.1212], ["O", 0.5072, 0.6416, 0.5446], ["O", 0.2098, 0.6665, 0.7933], ["La", 0.5866, 0.9171, 0.0345], ["La", 0.2225, 0.5586, 0.0317], ["O", 0.1586, 0.1674, 0.2898], ["P", 0.0658, 0.0801, 0.3405], ["P", 0.5386, 0.1226, 0.1998], ["O", 0.7485, 0.4419, 0.3822], ["O", 0.7486, 0.2293, 0.9409], ["P", 0.9665, 0.7773, 0.2705], ["O", 0.0151, 0.5848, 0.9508], ["O", 0.1938, 0.2115, 0.8796], ["P", 0.1486, 0.2479, 0.003], ["O", 0.3279, 0.1278, 0.4174], ["O", 0.2372, 0.3051, 0.6893], ["O", 0.1808, 0.7667, 0.0304], ["O", 0.31, 0.8283, 0.3099], ["O", 0.0512, 0.9366, 0.0202], ["O", 0.399, 0.6209, 0.9483], ["P", 0.358, 0.2899, 0.1369], ["P", 0.1956, 0.8794, 0.2728], ["O", 0.4711, 0.8505, 0.6092], ["O", 0.6071, 0.0686, 0.89], ["O", 0.9113, 0.8629, 0.3405], ["O", 0.4496, 0.6691, 0.7434], ["O", 0.3606, 0.4079, 0.0937], ["O", 0.5866, 0.9061, 0.3807], ["P", 0.1672, 0.188, 0.7472], ["O", 0.101, 0.542, 0.2031], ["P", 0.4463, 0.7265, 0.6189], ["O", 0.003, 0.4786, 0.6678], ["La", 0.0151, 0.3128, 0.5267], ["O", 0.6608, 0.8161, 0.1967], ["La", 0.852, 0.1657, 0.116], ["P", 0.9877, 0.6019, 0.6404], ["P", 0.297, 0.4115, 0.7364], ["O", 0.5604, 0.2723, 0.8322], ["O", 0.3277, 0.2885, 0.2693], ["P", 0.1872, 0.8936, 0.0232], ["O", 0.4318, 0.3934, 0.709], ["O", 0.8402, 0.9508, 0.0404], ["P", 0.5097, 0.2842, 0.7077], ["P", 0.2237, 0.64, 0.6721], ["P", 0.0071, 0.5272, 0.2863], ["P", 0.9393, 0.6592, 0.8856], ["O", 0.4974, 0.7233, 0.3094], ["O", 0.1299, 0.3728, 0.0158], ["O", 0.9035, 0.4617, 0.2297], ["O", 0.1057, 0.7805, 0.2695], ["O", 0.6549, 0.104, 0.1403], ["O", 0.6164, 0.3277, 0.6352], ["O", 0.2805, 0.4411, 0.8559], ["O", 0.8101, 0.6229, 0.8909], ["O", 0.4774, 0.2311, 0.1285], ["O", 0.3254, 0.6328, 0.2123], ["P", 0.7171, 0.2288, 0.6149], ["La", 0.4967, 0.0417, 0.4899], ["O", 0.2553, 0.9642, 0.9476], ["O", 0.4642, 0.0215, 0.1697], ["P", 0.4721, 0.6941, 0.8766], ["O", 0.8996, 0.6384, 0.5565], ["O", 0.9667, 0.6771, 0.7554], ["O", 0.9383, 0.7896, 0.9249], ["O", 0.5992, 0.6378, 0.8906], ["O", 0.8207, 0.2981, 0.5937], ["O", 0.2646, 0.2121, 0.0762], ["O", 0.1511, 0.9667, 0.3603], ["O", 0.6741, 0.1427, 0.5321], ["O", 0.2084, 0.3089, 0.4452], ["O", 0.0334, 0.1141, 0.4582], ["O", 0.9824, 0.0591, 0.247], ["O", 0.694, 0.7189, 0.3868], ["O", 0.7075, 0.673, 0.7076], ["O", 0.0492, 0.1753, 0.0375], ["O", 0.5454, 0.1559, 0.3238], ["O", 0.7219, 0.1682, 0.737], ["P", 0.2591, 0.2226, 0.3665], ["P", 0.6183, 0.7979, 0.317], ["O", 0.7535, 0.3196, 0.1981], ["O", 0.11, 0.6532, 0.5997], ["O", 0.0466, 0.2183, 0.7158], ["O", 0.2068, 0.9402, 0.1575], ["P", 0.7063, 0.6996, 0.8329], ["O", 0.2662, 0.5102, 0.6479], ["P", 0.3948, 0.7377, 0.2239], ["P", 0.9376, 0.8704, 0.0325], ["O", 0.4598, 0.1795, 0.659], ["La", 0.7042, 0.5825, 0.5188], ["O", 0.3074, 0.7122, 0.5967], ["O", 0.7154, 0.8182, 0.8766], ["O", 0.9422, 0.7813, 0.1347], ["O", 0.9429, 0.6521, 0.3032], ["P", 0.6635, 0.1784, 0.8611], ["O", 0.4777, 0.8202, 0.8912], ["O", 0.0296, 0.4848, 0.4048], ["O", 0.2272, 0.0879, 0.7036], ["P", 0.818, 0.3721, 0.2971], ["O", 0.8982, 0.2844, 0.3511]]}, "structure_after_r2scan": {"lattice_angstrom": [[11.72, 0.504, 0.054], [0.504, 12.069, 0.178], [0.054, 0.178, 11.304]], "sites_fractional": [["O", 0.3949, 0.8138, 0.1245], ["O", 0.5302, 0.6293, 0.533], ["O", 0.2203, 0.6415, 0.7872], ["La", 0.5194, 0.9264, 0.0077], ["La", 0.2312, 0.5614, 0.0207], ["O", 0.162, 0.1542, 0.3086], ["P", 0.0657, 0.0798, 0.3604], ["P", 0.5365, 0.1248, 0.2164], ["O", 0.7906, 0.4444, 0.4055], ["O", 0.7517, 0.2239, 0.9516], ["P", 0.9561, 0.7896, 0.2579], ["O", 0.0246, 0.6213, 0.9479], ["O", 0.1795, 0.2064, 0.8996], ["P", 0.1406, 0.268, 0.0173], ["O", 0.3216, 0.1194, 0.4545], ["O", 0.2612, 0.2821, 0.7127], ["O", 0.1979, 0.7723, 0.0147], ["O", 0.2958, 0.8098, 0.3244], ["O", 0.0734, 0.9474, 0.989], ["O", 0.4239, 0.6005, 0.9545], ["P", 0.3453, 0.2941, 0.1635], ["P", 0.1813, 0.8712, 0.2897], ["O", 0.4507, 0.8204, 0.6049], ["O", 0.6138, 0.0742, 0.908], ["O", 0.8785, 0.8707, 0.3145], ["O", 0.4613, 0.638, 0.7378], ["O", 0.3407, 0.4122, 0.129], ["O", 0.5709, 0.8851, 0.3731], ["P", 0.1593, 0.201, 0.7606], ["O", 0.1008, 0.5517, 0.1901], ["P", 0.45, 0.6978, 0.6102], ["O", 0.9501, 0.517, 0.6438], ["La", 0.9893, 0.3265, 0.5257], ["O", 0.6256, 0.8255, 0.1628], ["La", 0.846, 0.1746, 0.1409], ["P", 0.9837, 0.6324, 0.6209], ["P", 0.3151, 0.3886, 0.7388], ["O", 0.5746, 0.2667, 0.8245], ["O", 0.316, 0.2776, 0.299], ["P", 0.2028, 0.8936, 0.0239], ["O", 0.4408, 0.3656, 0.6811], ["O", 0.8651, 0.9861, 0.03], ["P", 0.5207, 0.2555, 0.699], ["P", 0.2304, 0.611, 0.6635], ["P", 0.004, 0.5426, 0.2726], ["P", 0.9471, 0.6939, 0.875], ["O", 0.4935, 0.7145, 0.2956], ["O", 0.1312, 0.3904, 0.0007], ["O", 0.9037, 0.481, 0.2171], ["O", 0.09, 0.7845, 0.2955], ["O", 0.6565, 0.1217, 0.1672], ["O", 0.6222, 0.2738, 0.6112], ["O", 0.3195, 0.4245, 0.8602], ["O", 0.8212, 0.662, 0.8848], ["O", 0.4682, 0.2379, 0.1508], ["O", 0.3224, 0.6324, 0.2076], ["P", 0.7264, 0.1724, 0.6116], ["La", 0.4957, 0.014, 0.5062], ["O", 0.2868, 0.9642, 0.9726], ["O", 0.4666, 0.035, 0.1732], ["P", 0.4795, 0.6753, 0.8712], ["O", 0.9172, 0.7004, 0.53], ["O", 0.9779, 0.703, 0.7401], ["O", 0.9398, 0.8229, 0.9038], ["O", 0.6159, 0.6457, 0.8845], ["O", 0.8254, 0.226, 0.5632], ["O", 0.2571, 0.2285, 0.0951], ["O", 0.1478, 0.9595, 0.3814], ["O", 0.6824, 0.074, 0.5579], ["O", 0.1842, 0.2939, 0.4691], ["O", 0.0296, 0.1179, 0.4783], ["O", 0.9867, 0.0603, 0.2633], ["O", 0.697, 0.7099, 0.3399], ["O", 0.713, 0.7047, 0.6962], ["O", 0.0413, 0.2145, 0.0698], ["O", 0.5303, 0.1397, 0.3483], ["O", 0.7444, 0.1486, 0.7502], ["P", 0.2478, 0.2097, 0.3943], ["P", 0.6038, 0.7924, 0.2894], ["O", 0.7504, 0.3518, 0.2056], ["O", 0.118, 0.6341, 0.5889], ["O", 0.0517, 0.2692, 0.724], ["O", 0.1852, 0.9271, 0.1672], ["P", 0.705, 0.7246, 0.8263], ["O", 0.2606, 0.4803, 0.647], ["P", 0.3809, 0.7336, 0.2238], ["P", 0.9566, 0.8979, 0.0134], ["O", 0.469, 0.151, 0.6795], ["La", 0.7358, 0.6129, 0.5055], ["O", 0.3183, 0.6676, 0.582], ["O", 0.687, 0.838, 0.8722], ["O", 0.9707, 0.8068, 0.1171], ["O", 0.9332, 0.6666, 0.2758], ["P", 0.6749, 0.1718, 0.8712], ["O", 0.4532, 0.7975, 0.8729], ["O", 0.0234, 0.5015, 0.397], ["O", 0.1916, 0.0901, 0.7191], ["P", 0.8344, 0.3897, 0.291], ["O", 0.9234, 0.2931, 0.3218]]}, "run_times": ["r²SCAN and HSE06 on the channel's crystal in our DFT code (8 atoms): 8 s on 16 vCPUs (Intel Xeon).", "melt, quench and vibrations of the glass with PET-MAD, 6 runs (99 atoms): 812 to 2,364 s each on 4 vCPUs (AMD EPYC, Intel Xeon).", "r²SCAN relaxation of the glass in our DFT code, 6 runs (99 atoms): 220 to 445 s each on 16 vCPUs (AMD EPYC).", "levels of the glass in our DFT code, once with HSE06 and twice with dielectric-dependent PBE0, 6 runs (99 atoms): 234 to 857 s each on 16 vCPUs (AMD EPYC, Intel Xeon).", "melt and quench of the insulator on the channel with PET-MAD, 10 runs (279 atoms): 744 to 5,520 s each on 16 vCPUs (AMD EPYC, Intel Xeon).", "r²SCAN relaxation of the stack in our DFT code, 10 runs (375 atoms): 284 to 669 s each on 16 vCPUs (AMD EPYC, Intel Xeon)."]}